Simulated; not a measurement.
{"formula": "AgZn3InS5", "space_group": "P1", "property": "point defect", "of": {"defect": "Zn on In's site", "site": ["In", "1a", 0.4966, 0.7371, 0.1987]}, "method": {"name": "HSE06 supercell at one k-point, with the atoms held where r²SCAN left them after a search in PBEsol, and corrected for its size", "program": "VASP 6.6.1, with our DFT code for the band gap and the permittivities, and pydefect 0.10.1 for the correction", "known_error": "This sort of defect wasn't checked systematically, but donors' levels deeper than 0.1 eV were 0.3 eV from measured ones on average, and anion vacancies' 0.5 eV; it binds localised holes less deeply than our study in r²SCAN, by up to 2 eV in the widest gaps."}, "notes": ["Charges from +1 to −1 were calculated, in a supercell of 80 atoms whose images lie 12.2 Å apart. There, at one mean-value k-point, away from Γ, VASP relaxed eleven defect structures with PBEsol, and then, with r²SCAN, the best at each charge that the defect held. A relaxation stops, often at its first step in the second functional, once it is predicted to gain under 4 meV more in the first or 8 meV in the second, and that gain is counted. One that runs out of steps may have up to 50 meV left. The size correction (after Kumagai and Oba) uses a static permittivity of 8.7 to 9.1 by axis. Of two sites it is on the one that is lowest at a charge of −1, by 0.11 eV in PBEsol. Its other charges were started only there, and on another site its levels may differ.", "This Zn has no valence electron left to give once the defect's charge is −1, so at +1 the further holes are on the host's atoms. Only the nearest neighbours are listed, so longer bonds may be left out.", "The remaining notes are on the crystal's structure and ground state.", "r²SCAN puts Cu's and Ag's filled d levels too high, so such a compound's gap is typically 0.6 to 1.1 eV too narrow, and can close."], "caution": "Some of these results are doubtful; see the notes after them.", "values": {"host_band_gap_eV": 2.41, "stable_charges": null, "transition_levels": [{"charges": "+1/-1", "above_valence_band_eV": null, "below_conduction_band_eV": null}]}, "structure": {"cell": {"a": 6.433, "b": 6.788, "c": 10.397, "alpha": 70.84, "beta": 89.95, "gamma": 89.91}, "sites": [["Ag", "1a", 0, 0, 0], ["Ag", "1a", 0.498, 0.5224, 0.6046], ["Zn", "1a", 0.0013, 0.1942, 0.5921], ["Zn", "1a", 0.4951, 0.9396, 0.7926], ["Zn", "1a", 0.4966, 0.3366, 0.0077], ["Zn", "1a", 0.496, 0.1272, 0.4069], ["Zn", "1a", 0.9893, 0.3921, 0.2111], ["Zn", "1a", 0.9945, 0.8012, 0.4052], ["In", "1a", 0.4966, 0.7371, 0.1987], ["In", "1a", 0.9962, 0.603, 0.803], ["S", "1a", 0.3585, 0.8151, 0.3969], ["S", "1a", 0.3602, 0.1768, 0.5982], ["S", "1a", 0.3605, 0.3867, 0.2072], ["S", "1a", 0.3802, 0.6019, 0.8181], ["S", "1a", 0.3932, 0.0177, 0.9891], ["S", "1a", 0.8579, 0.9498, 0.785], ["S", "1a", 0.8591, 0.3456, 0.0143], ["S", "1a", 0.8622, 0.1266, 0.4004], ["S", "1a", 0.8807, 0.7168, 0.2165], ["S", "1a", 0.8926, 0.5239, 0.596]], "relaxed_in": "r²SCAN", "starting_structure": "a calculated one from the Materials Project"}, "ground_state": {"method": "r²SCAN", "program": "our DFT code", "energy_above_hull_meV_per_atom": 15, "magnetic_order": "none"}, "notes_on_the_results": {"notes": ["VASP then ran HSE06 on three of the defect's structures and on the perfect cell, with the atoms held. Those are the states that were stable in r²SCAN or might become so, and the hybrid hasn't tested any other charge. The valence-band top is the perfect cell's highest level, moved by r²SCAN's step from its k-point to the true top, and the gap of 2.4 eV is HSE06's by our DFT code.", "As the Fermi level rises through the gap, the defect's charge seems to go from +1 to −1. (+1/−1) isn't settled: at a charge of 0, the study in r²SCAN, with self-interaction taken out, traps its hole, and the hybrid binds it less than that study does, and by under 0.6 eV if at all, on a structure from that study. Whatever that state's energy, the charges +1 and −1 cross 0.26 eV above the valence-band top and 2.15 eV below the conduction-band bottom, so the acceptor level is at least that deep. The charge of +1 may not be stable at all, since the state at a charge of 0 may lie lower.", "Counting from the valence-band top, the study from r²SCAN's energies, in the same gap, has (0/−1) at 0.35 eV. That study's energy at a charge of 0 isn't plain r²SCAN's, whose self-interaction tends to spread a carrier. The trapped hole's energy is taken from its orbital, as calculated in the same structure without that carrier.", "At a charge of −1, it has 4 S at 2.33 to 2.40 Å, where In had 4 S at 2.45 to 2.51 Å. At a charge of +1, it has 4 S at 2.23 to 2.44 Å, where In had 4 S at 2.45 to 2.51 Å, and lies 0.5 Å off the site, and one S atom has moved 1.2 Å off its site, and two S have formed a bond of 2.14 Å.", "With self-interaction taken out, the study in r²SCAN traps a hole 0.35 eV from the valence-band top, at a charge of 0. Methods can differ by half an eV or more on such a carrier, even on one structure.", "These further numbers aren't settled. A state at a charge of 0 isn't counted, since a carrier is bound less than in r²SCAN with its self-interaction taken out. If it is counted, then by HSE06's own states, at +1, 0 and −1, the metastable (0/−1) lies 0.15 eV above the valence-band top. The energy of so spread a hole depends on the cell. At its one k-point, the perfect crystal's highest filled level lies 0.17 eV below the valence-band top, and the hole gains up to 0.08 eV by exchange with itself.", "No starting structure put a second hole into the first one's distortion, so a state with two may lie lower than any here, which would deepen its level or add one.", "HSE06 often makes so wide a gap too narrow, by a few tenths of an eV or, in the widest, by over 2 eV, so levels may lie further from one edge or both than is given, and one just inside the true gap may be missed."]}, "run_times": {"this_property": ["Our DFT code, r²SCAN single point (20 atoms, 24 k-points): 15 s on 4 vCPUs (AMD EPYC).", "Our DFT code, HSE06 single point (20 atoms, 24 k-points): 79 s on 32 vCPUs (AMD EPYC).", "Our DFT code, r²SCAN single point with band energies (20 atoms, 54 k-points, bands at 4 k-points): 31 s on 4 vCPUs (AMD EPYC).", "Our DFT code, r²SCAN DFPT Γ-point phonons, permittivity and Born charges with their ground state (20 atoms, 36 k-points, further k-points of its own for the field's response): 11 s on one H100 GPU.", "pydefect, finite-size charge corrections, 18 runs: 1 to 3 s each on 4 vCPUs, summing to 36 s.", "Its runs, timed or not, include those on the perfect crystal, and the semilocal search for the defect's structures."]}}